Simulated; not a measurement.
{"formula": "NaCuPtO4", "space_group": "C2/m", "property": "electric field gradients and quadrupole couplings", "method": {"name": "r²SCAN+U (U = 3 eV on Cu)", "program": "dft", "known_error": "In our tests on 74 crystals, none a known magnet or with a U, 83 quadrupole couplings lay typically 10% from the measured ones, but small ones can be far off, and in four salts with nearly degenerate d orbitals Fe's Mössbauer splittings were mostly 1.6 to 3 times too large."}, "notes": ["The gradients are for atoms at rest. Vzz is the tensor's principal value of largest size. A coupling is the size of eQVzz/h, for the isotope's tabulated quadrupole moment Q (Stone, IAEA, INDC(NDS)-0833, 2021). A site's number counts its element's sites in the structure's order.", "Spin–orbit coupling is left out, which can move the gradients at and beside Pt. In our tests it moved some heavy elements' by next to nothing, and Bi's in Bi₂Se₃ by over half.", "The gradients are those of the magnetic state, whose order, uneven filling of the orbitals or slight distortion can give a site a gradient or an asymmetry that the structure's symmetry forbids. Where it makes a site's atoms differ, the largest is given. An NQR line leaves out the hyperfine field of that order, which would split it.", "The remaining notes are on the crystal's structure and ground state.", "r²SCAN+U can choose the wrong magnetic order, or give one to a crystal that really has none.", "With a U, an order of the d orbitals can distort a crystal far more than it really does."], "caution": "Some of these results are doubtful; see the notes after them.", "structure": {"cell": {"a": 11.022, "b": 6.206, "c": 5.787, "beta": 121.09}, "sites": [["Na", "4i", 0.4104, 0, 0.6438], ["Cu", "2a", 0, 0, 0], ["Cu", "2c", 0, 0, 0.5], ["Pt", "4e", 0.25, 0.25, 0], ["O", "4i", 0.245, 0, 0.2148], ["O", "4i", 0.2775, 0, 0.8196], ["O", "8j", 0.0397, 0.2014, 0.7713]], "relaxed_in": "r²SCAN+U (U = 3 eV on Cu)", "starting_structure": "a calculated one from the Alexandria database"}, "values": {"sites": {"Na": {"Vzz_1e21_V_per_m2": -0.37, "asymmetry": 0.87, "isotope": "23Na", "quadrupole_coupling_size_MHz": 0.921, "highest_NQR_line_MHz": 0.515}, "Cu1": {"Vzz_1e21_V_per_m2": -15.9, "asymmetry": 0.36, "Vzz_axis": "at 86° to its shortest bond (to O)", "isotope": "63Cu", "quadrupole_coupling_size_MHz": 84.4, "highest_NQR_line_MHz": 43.1}, "Cu2": {"Vzz_1e21_V_per_m2": -12.0, "asymmetry": 0.22, "Vzz_axis": "at 90° to its shortest bond (to O)", "isotope": "63Cu", "quadrupole_coupling_size_MHz": 63.8, "highest_NQR_line_MHz": 32.2}, "Pt": {"Vzz_1e21_V_per_m2": null}, "O1": {"Vzz_1e21_V_per_m2": -9.29, "asymmetry": 0.91, "isotope": "17O", "quadrupole_coupling_size_MHz": 5.75, "highest_NQR_line_MHz": 1.54}, "O2": {"Vzz_1e21_V_per_m2": 8.73, "asymmetry": 0.75, "isotope": "17O", "quadrupole_coupling_size_MHz": 5.4, "highest_NQR_line_MHz": 1.49}, "O3": {"Vzz_1e21_V_per_m2": -10.0, "asymmetry": 0.7, "isotope": "17O", "quadrupole_coupling_size_MHz": 6.19, "highest_NQR_line_MHz": 1.72}}}, "ground_state": {"method": "r²SCAN+U", "program": "dft", "energy_above_hull_meV_per_atom": 24, "magnetic_order": "antiferromagnetic"}, "notes_on_the_results": {"notes": ["In 10²¹ V/m², Vzz comes out as −7.6 (asymmetry 0.96) at Pt. That isn't given as a value, since it's what is left of large parts that cancel, on which our codes have disagreed.", "By Löwdin's projections, Cu1's d orbitals hold 9.29 electrons, and dxy + dx²−y² − (dxz + dyz)/2 − dz² is −0.56, with z along the axis of Vzz; Cu2's d orbitals hold 9.23 electrons, and dxy + dx²−y² − (dxz + dyz)/2 − dz² is −0.66, with z along the axis of Vzz. These counts move charge from anions to cations, so they compare only between sites with like neighbours, and to about 0.03 electron. A positive imbalance makes Vzz more positive, but uneven p orbitals, which aren't counted, often outweigh it.", "At Na, O1, O2 and O3, a coarser mesh of k-points may change the gradient by up to a quarter, or by 0.04 × 10²¹ V/m² where it is small.", "Where the asymmetry is near 1, Vzz's sign and axis say little.", "The remaining notes are on the crystal's structure and ground state.", "The crystal's relaxation began in space group Imma with 14 atoms in the primitive cell, and didn't keep that symmetry.", "Against the structure on which the magnetic orders were first compared, the lowest one's relaxation strains the crystal by up to 1.1% and shifts atoms by up to 0.16 Å.", "The electrons with a U may settle in several states, and this is the lowest that a search found in this cell.", "The crystal comes out as a metal with its U, which suits insulators: a U favours moments, and an order of charges or orbitals that would open a gap can be missed."]}, "run_times": {"this_property": ["r²SCAN+U single point with electric field gradients, 2 runs (28 atoms, spin-polarised): 49 s (192 k-points) and 2.6 min (288 k-points) on 16 vCPUs.", "r²SCAN+U single point (28 atoms, 288 k-points, spin-polarised): 3.9 min on 16 vCPUs (Intel Xeon).", "Together these used 2.0 vCPU-hours."]}}